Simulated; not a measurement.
{"formula": "Ba2Pt4Ga3Al", "space_group": "P-4m2", "property": "relaxed structure and formation energy", "method": {"name": "r²SCAN", "program": "our DFT code", "known_error": "On alloys and other crystals with few anions or none in our tests, it missed measured formation enthalpies by 0.05 eV per atom and volumes by 1.5% on average. Its competing phases and elements may have used any of our builds. Put on one zero, their energies agreed within 0.13 meV per atom in nine of ten, but about one magnetic run in fifty ended in another state."}, "notes": ["A learned potential took the relaxation's first steps, and DFT finished it. No distortion of lower symmetry was looked for, except any that an order of spins or orbitals brings, so the crystal may be unstable against one.", "The values with spin–orbit coupling rest on a further run, with no atom moved. All the others leave it out. In our tests on six compounds, our DFT code and VASP differed by 0.01 eV per atom on average in the coupling's effect on the formation energy.", "The hull is built from a list of measured and predicted phases of these elements, in the same method. Most of those were relaxed by a learned potential and then loosely by DFT, which in a few left the potential's cell as it was.", "In our tests the cohesive energies of 22 transition metals missed by 0.4 eV per atom on average, and a compound carries its elements' errors in proportion.", "The states at the Fermi level are averaged over about 0.1 eV.", "A label such as Pt1 counts that element's sites, in the structure's order.", "The formation energy is relative to bcc Ba, fcc Pt, α-Ga and fcc Al.", "Our list of phases has no other structure of this formula, so none was compared."], "caution": "Some of these results are doubtful; see the notes after them.", "values": {"formation_energy_eV_per_atom": -0.892, "energy_above_hull_meV_per_atom": 66, "cohesive_energy_eV_per_atom": 4.78, "band_gap_eV": 0.0, "states_at_fermi_level_per_eV_per_atom": 0.49, "unenhanced_sommerfeld_coefficient_mJ_per_K2_per_mol_of_atoms": 1.15, "density_g_per_cm3": 10.21, "volume_Å3_per_atom": 21.01, "magnetic_order": "none", "formation_energy_with_spin_orbit_eV_per_atom": -0.864, "band_gap_with_spin_orbit_eV": 0.0, "states_at_fermi_level_with_spin_orbit_per_eV_per_atom": 0.51, "dimensions_of_bonding": 3, "is_polar": false, "nearest_neighbours_Å": {"Pt–Ga": 2.56, "Pt–Al": 2.58, "Ba–Pt": 3.42}, "neighbours": {"Ba": "8 Pt (4 at 3.42 and 4 at 3.45 Å), 6 Ga (4 at 3.42 and 2 at 3.50 Å) and 2 Al at 3.50 Å", "Pt1 and Pt2": "4 Ga at 2.56 Å, 4 Pt at 3.15 Å and 4 Ba at 3.42 Å", "Pt3": "3 Ga (2 at 2.58 and 1 at 2.72 Å), 2 Al at 2.58 Å and 4 Ba at 3.45 Å", "Ga1": "4 Pt at 2.58 Å, 4 Al at 3.15 Å and 4 Ba at 3.50 Å", "Ga2": "5 Pt (4 at 2.56 and 1 at 2.72 Å) and 4 Ba at 3.42 Å", "Al": "4 Pt at 2.58 Å, 4 Ga at 3.15 Å and 4 Ba at 3.50 Å"}, "lowest_mixture_of_other_formulas": [{"formula": "BaPt2Ga2", "space_group": "P2_1/c", "share_of_atoms": 0.5, "formation_energy_eV_per_atom": -0.92, "structure_is_from": "the Materials Project"}, {"formula": "BaPtGa", "space_group": "P2_13", "share_of_atoms": 0.3, "formation_energy_eV_per_atom": -0.92, "structure_is_from": "OQMD"}, {"formula": "PtAl", "space_group": "P2_13", "share_of_atoms": 0.2, "formation_energy_eV_per_atom": -1.11, "structure_is_from": "the Materials Project"}], "energy_above_that_mixture_meV_per_atom": 66}, "structure": {"cell": {"a": 4.459, "c": 10.567}, "sites": [["Ba", "2g", 0, 0.5, 0.245], ["Pt", "1a", 0, 0, 0], ["Pt", "1b", 0.5, 0.5, 0], ["Pt", "2g", 0, 0.5, 0.6234], ["Ga", "1c", 0.5, 0.5, 0.5], ["Ga", "2g", 0, 0.5, 0.8811], ["Al", "1d", 0, 0, 0.5]], "relaxed_in": "r²SCAN", "before_relaxation": {"source": "a calculated one from the Alexandria database", "space_group": "P-4m2", "cell": {"a": 4.516, "c": 10.564}, "sites": [["Ba", "2g", 0, 0.5, 0.2449], ["Pt", "1a", 0, 0, 0], ["Pt", "1b", 0.5, 0.5, 0], ["Pt", "2g", 0, 0.5, 0.6223], ["Ga", "1c", 0.5, 0.5, 0.5], ["Ga", "2g", 0, 0.5, 0.8803], ["Al", "1d", 0, 0, 0.5]]}}, "notes_on_the_results": {"notes": ["In a separate calculation of its elastic constants at 0 K, a strain lowered the structure's energy, so it came out mechanically unstable. These values are for it undistorted.", "No lower state came from starting with parallel spins."]}, "run_times": {"relaxation_and_ground_state": ["The learned potential PET-MAD, first guess at the structure, which DFT may not use (10 atoms): 13 s on 4 vCPUs (AMD EPYC).", "Our DFT code, r²SCAN single point, 5 runs (10 atoms): from 13 s (144 k-points, light settings) to 28 s (144 k-points, spin-polarised, light settings) on 4 vCPUs (AMD EPYC), summing to 1.9 min.", "Our DFT code, r²SCAN relaxation (10 atoms, 196 k-points, 4 steps): 8 s on 16 vCPUs (AMD EPYC).", "Our DFT code, r²SCAN single point with band energies (10 atoms, 256 k-points, bands at 121 k-points): 18 s on 16 vCPUs (AMD EPYC).", "Our DFT code, r²SCAN single point with density of states (10 atoms, 147 k-points, 1,176-point k-mesh for the density of states): 16 s on 16 vCPUs (AMD EPYC).", "Our DFT code, r²SCAN+SOC single point with density of states (10 atoms, 147 k-points, 1,176-point k-mesh for the density of states): 42 s on 16 vCPUs (AMD EPYC).", "Together these used 31 vCPU-minutes."]}}